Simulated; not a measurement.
{"formula": "Zr6Al2P", "space_group": "P-62m", "property": "plasma frequency and Fermi velocity", "method": {"name": "r²SCAN", "program": "The DFT code and BoltzTraP2 26.3.1", "known_error": "In our tests on 28 metals, its plasma frequencies missed the measured ones by 13% in the median and were mostly too high, most of all in the magnets Fe and FeSn, at 1.7 and 2.6 times the measured."}, "notes": ["BoltzTraP2 interpolated the bands from 247 irreducible k-points. The sums over the Fermi surface are at 300 K, without spin–orbit coupling. The plasma frequency is Drude's, unscreened. All electrons are taken to have one mean free path λ, which isn't calculated. Correlations that make electrons heavier are left out."], "values": {"plasma_frequency_eV": 2.91, "rms_fermi_velocity_1e5_m_per_s": 2.91, "resistivity_times_mean_free_path_1e-16_ohm_m2": 18.3, "lowest_plasma_frequency_eV": 2.02, "highest_plasma_frequency_eV": 4.14, "resistivity_times_mean_free_path_along_best_axis_1e-16_ohm_m2": 9.83, "resistivity_times_mean_free_path_along_worst_axis_1e-16_ohm_m2": 32.0}, "structure": {"cell": {"a": 7.582, "c": 3.7}, "sites": [["Zr", "3f", 0.2543, 0, 0], ["Zr", "3g", 0.6051, 0, 0.5], ["Al", "2c", "1/3", "2/3", 0], ["P", "1b", 0, 0, 0.5]], "relaxed_in": "r²SCAN", "starting_structure": "a calculated one from the Alexandria database"}, "ground_state": {"method": "r²SCAN", "program": "dft", "energy_above_hull_meV_per_atom": 15, "magnetic_order": "none"}, "notes_on_the_results": {"notes": ["The plasma frequency is 2.02 eV in the ab plane and 4.14 along c, with a root mean square of 2.91. On their own k-mesh, these sums have 0.78 states per eV and atom at the Fermi level.", "The resistivity times λ is 32.0 × 10⁻¹⁶ Ω m² in the ab plane and 9.83 along c, with a harmonic mean of 18.3."]}, "run_times": {"this_property": ["r²SCAN single point with band energies (9 atoms, 297 k-points, bands at 49 k-points): 22 s on 4 vCPUs (AMD EPYC).", "r²SCAN single point with band energies, 4 runs (9 atoms, 297 k-points): from 10 s (bands at 120 k-points) to 18 s (bands at 320 k-points) on 16 vCPUs (AMD EPYC), summing to 57 s.", "BoltzTraP2, band interpolation and Boltzmann transport, 3 runs (9 atoms, 6 bands): from 3 s (49 irreducible k-points) to 3 s (247 irreducible k-points) on 4 vCPUs (Intel Xeon), summing to 9 s.", "Together these used 17 vCPU-minutes."]}}